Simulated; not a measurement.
{"formula": "CeYH2I4", "space_group": "P-6m2", "property": "orbital make-up of the electronic states", "method": {"name": "r²SCAN+rVV10, with Löwdin's projections of the states", "program": "our DFT code", "known_error": "In our tests on 61 crystals, our DFT code and VASP agreed within 0.05 eV on a centre and 1 point on a share nine times in ten, but another choice of orbitals often changes a share by 10 to 60% of itself, and typically moves a centre by 0.1 eV, or by 0.3 for an early metal's d and 0.7 for a metal's p."}, "notes": ["Our DFT code projects the states on free atoms' orbitals, made orthogonal by Löwdin's method, and our own script averages over energy, so counts and shares are approximate.", "A shell's centre is the mean energy of the middle 80% of its filled states, over all its element's atoms, and its marks are the means around their 10% and 90% points. Its count includes its share of the bonds, so a formally empty shell has one too.", "The shares of the highest filled and the lowest empty state are means over any states that are degenerate with them. Those within 0.3 eV can differ, since a flatter band nearby can outweigh that state.", "The rest of the states lies in shells that aren't named, such as most elements' outer s, or in no orbital, as between the atoms. Most metals' empty p shells aren't projected on, so their neighbours' counts and shares take in part of that weight.", "The d shells of Ce and Y are wide enough to take in part of the neighbours' states, so their weight in the filled states can be too high.", "These states are calculated without spin–orbit coupling, which would split Ce 4f and I 5p.", "The remaining notes are on the crystal's structure and ground state.", "r²SCAN leaves the 4f electron of trivalent Ce at the Fermi level, which can make an insulator a metal. A partly filled 4f shell has several states in r²SCAN, and a calculation can end in one that is up to 0.1 eV per atom above the lowest.", "r²SCAN+rVV10 can choose the wrong magnetic order, or give one to a crystal that really has none."], "caution": "The crystal's structure or ground state is in some doubt; see the notes after the results.", "values": {"filled_shells": {"Ce 5d": {"electrons_per_atom": 2.0, "centre_eV": null, "lower_mark_eV": null, "upper_mark_eV": -2.3}, "Ce 4f": {"electrons_per_atom": 1.2, "centre_eV": -0.32, "lower_mark_eV": -2.5, "upper_mark_eV": 0.0}, "Y 4d": {"electrons_per_atom": 1.9, "centre_eV": null, "lower_mark_eV": null, "upper_mark_eV": -2.0}, "H 1s": {"electrons_per_atom": 1.2, "centre_eV": -3.61, "lower_mark_eV": -5.3, "upper_mark_eV": -2.0}, "I 5p": {"electrons_per_atom": 5.2, "centre_eV": -3.13, "lower_mark_eV": -4.6, "upper_mark_eV": -2.1}}, "shares_within_0.3_eV_of_the_valence_band_top_percent": {"Ce 4f": 96, "Ce 5d": 2, "I 5p": 2}, "shares_within_0.3_eV_of_the_conduction_band_bottom_percent": {"Ce 4f": 95, "Ce 5d": 2, "I 5p": 2, "the rest": 1}, "shares_of_the_highest_filled_state_percent": {"Ce 4f": 96, "I 5p": 3, "Ce 5d": 1}, "shares_of_the_lowest_empty_state_percent": {"Ce 4f": 93, "Ce 5d": 5, "I 5p": 1, "the rest": 1}, "other_spins_edge_below_the_valence_band_top_eV": 1.35, "other_spins_edge_above_the_conduction_band_bottom_eV": 0.67, "top_and_bottom_have_opposite_spins": false}, "structure": {"cell": {"a": 4.072, "c": 15.486}, "sites": [["Ce", "1a", 0, 0, 0], ["Y", "1b", 0, 0, 0.5], ["H", "1c", "1/3", "2/3", 0], ["H", "1f", "2/3", "1/3", 0.5], ["I", "2h", "1/3", "2/3", 0.3654], ["I", "2i", "2/3", "1/3", 0.1419]], "relaxed_in": "r²SCAN+rVV10", "starting_structure": "a calculated one from the Open Quantum Materials Database"}, "ground_state": {"method": "r²SCAN+rVV10", "program": "our DFT code", "energy_above_hull_meV_per_atom": 7, "magnetic_order": "ferromagnetic", "kind_of_order_is_decided_in_this_method": false}, "notes_on_the_results": {"notes": ["Part of Ce 5d lies far down, among the s bands, which pull its lower mark down to −9.1 eV, and can pull its centre too, which comes out at −3.52 eV, so neither is given as a value.", "Part of Y 4d lies far down, among the s bands, which pull its lower mark down to −9.3 eV, and can pull its centre too, which comes out at −3.46 eV, so neither is given as a value.", "Energies are from the valence-band top, and states are counted down to −12 eV, or −17 for Ce 5d, Y 4d and I 5p. A shell may have gaps between its marks, so its centre is a mean and needn't be a level. Weight in a distant band can pull a mark far out, and the centre too.", "The remaining notes are on the crystal's structure and ground state.", "The magnetic order is undecided, since an order that lay near or below parallel spins in rougher runs has no final run on this structure.", "Beside the open 4f shell of trivalent Ce, the gap in r²SCAN+rVV10 usually opens at the 4f levels, and one of this size was typically a third of HSE06's in our tests."]}, "run_times": {"this_property": ["Our DFT code, r²SCAN+rVV10 single point with density of states (32 atoms, 4×4×4 k-mesh, 392-point k-mesh for the density of states, spin-polarised): 29 min on 16 vCPUs (Intel Xeon)."]}}